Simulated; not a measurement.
{"formula": "Na4Sc3UTe8", "space_group": "R-3m", "property": "Bader charges", "method": {"name": "r²SCAN+rVV10, with Bader's analysis of the density", "program": "our DFT code", "known_error": "In our tests on over 100 crystals, our DFT code's and VASP's mean charges of an element differed by 0.01 e in the median, and by about 0.3 e at most, in perchlorates, where our DFT code's match a calculation with all the electrons."}, "notes": ["A Bader charge is not an oxidation state: in a salt it's usually smaller, and in an alloy it also counts how the atoms share the space.", "Our own script averages the atoms' charges, and gives any maximum of the density on a bond between two like atoms of a non-metal or metalloid to those atoms.", "The values leave out spin–orbit coupling.", "The remaining notes are on the crystal's structure and ground state.", "A partly filled 5f shell has several states in r²SCAN, and a calculation can end in one that is up to 0.1 eV per atom above the lowest, with another gap and another ranking of the magnetic orders.", "The ground state's moments on uranium are the spins alone, without the orbital moments that spin–orbit coupling brings. The real moments on uranium, and their order, may be quite different, or they may vanish.", "The ground state's band edges weren't searched for again with spin–orbit coupling, so its gap with that may be too wide. The ground state's two gaps alone don't show whether spin–orbit coupling has inverted the bands.", "With spin–orbit coupling a gap in r²SCAN+rVV10 is usually too narrow, unless the bands are inverted, so it needn't be nearer the real one than the gap without.", "r²SCAN+rVV10 can choose the wrong magnetic order, or give one to a crystal that really has none."], "caution": "The crystal's structure or ground state is in some doubt; see the notes after the results.", "values": {"mean_charges_e": {"Na": 0.85, "Sc": 1.72, "U": 1.7, "Te": -1.28}, "mean_basin_volumes_Å3": {"Na": 10.0, "Sc": 12.2, "U": 23.2, "Te": 46.7}}, "structure": {"cell": {"a": 8.588, "c": 22.236}, "sites": [["Na", "3a", 0, 0, 0], ["Na", "9e", 0.5, 0, 0], ["Sc", "9d", 0.5, 0, 0.5], ["U", "3b", 0, 0, 0.5], ["Te", "6c", 0, 0, 0.2403], ["Te", "18h", 0.1589, 0.8411, 0.09]], "relaxed_in": "r²SCAN+rVV10", "starting_structure": "a calculated one from the Alexandria database"}, "ground_state": {"method": "r²SCAN+rVV10", "program": "our DFT code", "energy_above_hull_meV_per_atom": 14, "magnetic_order": "antiferromagnetic", "kind_of_order_is_decided_in_this_method": false}, "notes_on_the_results": {"notes": ["The remaining notes are on the crystal's structure and ground state.", "In r²SCAN+rVV10, a gap as narrow as this crystal's is often half the real one, or less."]}, "run_times": {"this_property": ["Our DFT code, r²SCAN+rVV10 single point with Bader charges (32 atoms, 256 k-points, spin-polarised): 55 min on 16 vCPUs (Intel Xeon)."]}}